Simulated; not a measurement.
{"formula": "Ti3Sb", "space_group": "Pmmn", "property": "orbital make-up of the electronic states", "method": {"name": "r²SCAN, with Löwdin's projections of the states", "program": "our DFT code", "known_error": "In our tests on 61 crystals, our DFT code and VASP agreed within 0.05 eV on a centre and 1 point on a share nine times in ten, but another choice of orbitals often changes a share by 10 to 60% of itself, and typically moves a centre by 0.1 eV, or by 0.3 for an early metal's d and 0.7 for a metal's p."}, "notes": ["Our DFT code projects the states on free atoms' orbitals, made orthogonal by Löwdin's method, and our own script averages over energy, so counts and shares are approximate.", "A shell's centre is the mean energy of the middle 80% of its filled states, over all its element's atoms, and its marks are the means around their 10% and 90% points. Its count includes its share of the bonds, so a formally empty shell has one too.", "Energies are from the Fermi level, and states are counted down to −17 eV. A shell may have gaps between its marks, so its centre is a mean and needn't be a level. Weight in a distant band can pull a mark far out, and the centre too.", "Densities of states are of both spins, and are converged to about 5%, except beside narrow peaks and in dips. Those at the Fermi level are averaged over about 0.1 eV, so beside a steep edge they take in its tail.", "The rest of the states lies in shells that aren't named, such as most elements' outer s, or in no orbital, as between the atoms. Most metals' empty p shells aren't projected on, so their neighbours' counts and shares take in part of that weight.", "These states are calculated without spin–orbit coupling, which would split Sb 5p.", "The remaining notes are on the crystal's structure and ground state.", "r²SCAN can give a metal moments that are too large, or that the real one lacks, and can choose the wrong order."], "caution": "The crystal's structure or ground state is in some doubt; see the notes after the results.", "values": {"filled_shells": {"Ti 3d": {"electrons_per_atom": 3.0, "centre_eV": -1.49, "lower_mark_eV": -4.2, "upper_mark_eV": -0.3}, "Sb 5s": {"electrons_per_atom": 1.5, "centre_eV": -10.8, "lower_mark_eV": -11.4, "upper_mark_eV": -8.7}, "Sb 5p": {"electrons_per_atom": 3.8, "centre_eV": -4.3, "lower_mark_eV": -5.8, "upper_mark_eV": -2.5}}, "states_at_the_fermi_level_per_eV_per_atom": 0.77, "mean_states_per_eV_per_atom_in_ranges_from_the_fermi_level": {"−1.5 to 0 eV": 1.04, "−0.3 to 0 eV": 0.77, "0 to 0.3 eV": 0.87, "0 to 1.5 eV": 1.19}, "shares_at_the_fermi_level_percent": {"Ti 3d": 90, "Sb 5p": 3, "the rest": 7}, "states_at_the_fermi_level_per_eV_per_atom_of_its_element": {"Ti 3d": 0.92, "Sb 5s": 0.012, "Sb 5p": 0.096}}, "structure": {"origin_choice": 2, "cell": {"a": 4.777, "b": 5.698, "c": 5.239}, "sites": [["Ti", "2a", 0.25, 0.25, 0.1474], ["Ti", "4e", 0.25, 0.5004, 0.6412], ["Sb", "2b", 0.25, 0.75, 0.1587]], "relaxed_in": "r²SCAN", "starting_structure": "a calculated one from the Open Quantum Materials Database"}, "ground_state": {"method": "r²SCAN", "program": "our DFT code", "energy_above_hull_meV_per_atom": 61, "magnetic_order": "antiferromagnetic"}, "notes_on_the_results": {"notes": ["Within 1.5 eV of the Fermi level the density of states, per eV and atom and averaged over about 0.1 eV, is highest (1.52) at +0.40 eV. Within 1.5 eV of the Fermi level it is lowest (0.72) at −0.10 eV.", "The remaining notes are on the crystal's structure and ground state.", "The crystal lies 61 meV per atom above another structure of this formula, a measured one (COD 1531827) in space group Pm-3n."]}, "run_times": {"this_property": ["Our DFT code, r²SCAN single point with density of states (16 atoms, 192 k-points, 1,176-point k-mesh for the density of states, spin-polarised): 2.7 min on 16 vCPUs (Intel Xeon)."]}}